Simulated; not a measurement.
{"formula": "Zr4RhPd", "space_group": "P4/mmm", "property": "Bader charges", "method": {"name": "r²SCAN, with Bader's analysis of the density", "program": "our DFT code", "known_error": "In our tests on over 100 crystals, our DFT code's and VASP's mean charges of an element differed by 0.01 e in the median, and by about 0.3 e at most, in perchlorates, where our DFT code's match a calculation with all the electrons."}, "notes": ["A Bader charge is not an oxidation state: in a salt it's usually smaller, and in an alloy it also counts how the atoms share the space.", "Our own script averages the atoms' charges, and gives any maximum of the density on a bond between two like atoms of a non-metal or metalloid to those atoms.", "Electrons between the atoms, as in an electride, count as an atom's unless the density has a maximum there."], "caution": "Some of these results are doubtful; see the notes after them.", "values": {"mean_charges_e": {"Zr": null, "Rh": -1.7, "Pd": -1.52}, "mean_basin_volumes_Å3": {"Zr": 17.3, "Rh": 23.3, "Pd": 23.3}, "electrons_outside_the_atoms_per_formula_unit": null}, "structure": {"cell": {"a": 3.315, "c": 10.738}, "sites": [["Zr", "2g", 0, 0, 0.3414], ["Zr", "2h", 0.5, 0.5, 0.1516], ["Rh", "1a", 0, 0, 0], ["Pd", "1d", 0.5, 0.5, 0.5]], "relaxed_in": "r²SCAN", "starting_structure": "a calculated one from the Open Quantum Materials Database"}, "ground_state": {"method": "r²SCAN", "program": "our DFT code", "energy_above_hull_meV_per_atom": 3, "magnetic_order": "none"}, "notes_on_the_results": {"notes": ["The density has maxima away from the nuclei, whose 0.41 electrons per formula unit belong to no atom.", "Some are so faint that a small change of the density could remove them. Zr has +0.91 e with them and about +0.80 without, so its charge is not settled."]}, "run_times": {"this_property": ["Our DFT code, r²SCAN single point with Bader charges (6 atoms, 726 k-points): 28 s on 4 vCPUs (AMD EPYC)."]}}